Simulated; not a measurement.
{"formula": "AuGeSi", "space_group": "Amm2", "property": "plasma frequency and Fermi velocity", "method": {"name": "r²SCAN", "program": "The DFT code and BoltzTraP2 26.3.1", "known_error": "In our tests on 28 metals, its plasma frequencies missed the measured ones by 13% in the median and were mostly too high, most of all in the magnets Fe and FeSn, at 1.7 and 2.6 times the measured."}, "notes": ["BoltzTraP2 interpolated the bands from 528 irreducible k-points. The sums over the Fermi surface are at 300 K, without spin–orbit coupling. The plasma frequency is Drude's, unscreened. All electrons are taken to have one mean free path λ, which isn't calculated. Correlations that make electrons heavier are left out."], "structure": {"cell": {"a": 3.163, "b": 3.895, "c": 10.451}, "sites": [["Au", "2a", 0, 0, 0], ["Ge", "2b", 0.5, 0, 0.1932], ["Si", "2b", 0.5, 0, 0.8243]], "relaxed_in": "r²SCAN", "starting_structure": "a calculated one from the Alexandria database"}, "values": {"plasma_frequency_eV": 4.35, "rms_fermi_velocity_1e5_m_per_s": 9.79, "resistivity_times_mean_free_path_1e-16_ohm_m2": 26.5, "lowest_plasma_frequency_eV": 1.97, "highest_plasma_frequency_eV": 6.14, "resistivity_times_mean_free_path_along_best_axis_1e-16_ohm_m2": 14.3, "resistivity_times_mean_free_path_along_worst_axis_1e-16_ohm_m2": 98.4}, "ground_state": {"method": "r²SCAN", "program": "dft", "energy_above_hull_meV_per_atom": 84, "magnetic_order": "none"}, "notes_on_the_results": {"notes": ["The plasma frequency is 6.14 eV along a, 3.88 along c and 1.97 along b, with a root mean square of 4.35. On their own k-mesh, these sums have 0.16 states per eV and atom at the Fermi level.", "The resistivity times λ is 14.3 × 10⁻¹⁶ Ω m² along a, 30.1 along c and 98.4 along b, with a harmonic mean of 26.5."]}, "run_times": {"this_property": ["r²SCAN single point with band energies, 3 runs (3 atoms, 640 k-points): from 10 s (bands at 204 k-points) to 15 s (bands at 320 k-points) on 4 vCPUs (AMD EPYC), summing to 39 s.", "BoltzTraP2, band interpolation and Boltzmann transport, 2 runs (3 atoms, 3 bands): 5 s (204 irreducible k-points) and 6 s (528 irreducible k-points) on 4 vCPUs (AMD EPYC).", "Together these used 3.3 vCPU-minutes."]}}